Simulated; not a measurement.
{"formula": "Mg2FeSbO6", "space_group": "R3", "property": "electronic permittivity and Born charges", "method": {"name": "HSE06 perturbation theory, with the ions held, on the structure from r²SCAN+U (U = 2.5 eV on Fe), in its magnetic order and averaged over that order's domains", "program": "dft", "known_error": "In our tests of HSE06 on 15 magnetic insulators, beside four in which it gave no value or didn't finish, the electronic permittivity was typically 6% from the measured one, and no crystal's mean error was much over 10%, except in two compounds of Eu, whose values were 20 and 51% too high."}, "notes": ["The indices and the reflectance, at normal incidence, hold well below the gap and above the vibrations, and the polarisability is by Clausius and Mossotti's relation. A single permittivity is a mean over directions, and the single index and the reflectance follow from the mean electronic permittivity. The principal indices are listed lowest first, and the birefringence is their spread.", "Tensors have x along a and y in the plane of a and b, and a Born tensor is that of the atom at its site's listed position, with a row for each direction of the field. An element's sites are numbered in the structure's order.", "The structure's stability wasn't tested in HSE06.", "The values leave out spin–orbit coupling.", "The remaining notes are on the crystal's structure and ground state.", "In our tests on oxides, the gap in r²SCAN with a U missed measured ones by 0.5 eV on average, and was about as often too wide as too narrow.", "r²SCAN+U can choose the wrong magnetic order, or give one to a crystal that really has none."], "structure": {"cell": {"a": 5.149, "c": 13.811}, "sites": [["Mg", "3a", 0, 0, 0], ["Mg", "3a", 0, 0, 0.4955], ["Fe", "3a", 0, 0, 0.2104], ["Sb", "3a", 0, 0, 0.7038], ["O", "9b", 0.0385, 0.3514, 0.7719], ["O", "9b", 0.042, 0.6813, 0.2741]], "relaxed_in": "r²SCAN+U (U = 2.5 eV on Fe)", "starting_structure": "a calculated one from the Alexandria database"}, "values": {"electronic_permittivity": 3.97, "refractive_index": 1.99, "principal_refractive_indices": [1.987, 1.995, 1.995], "birefringence": 0.008, "reflectance_below_the_gap": 0.11, "electronic_polarisability_Å3_per_formula_unit": 12.5, "electronic_permittivity_tensor": [[3.98, 0, 0], [0, 3.98, 0], [0, 0, 3.95]], "born_charges_e": [{"site": "Mg1", "mean": 2.07, "tensor": [[2.13, -0.2, 0], [0.2, 2.13, 0], [0, 0, 1.96]]}, {"site": "Mg2", "mean": 2.09, "tensor": [[2.13, 0.2, 0], [-0.2, 2.13, 0], [0, 0, 2.02]]}, {"site": "Fe", "mean": 3.85, "tensor": [[3.86, -0.57, 0], [0.57, 3.86, 0], [0, 0, 3.82]]}, {"site": "Sb", "mean": 5.02, "tensor": [[4.97, 0.78, 0], [-0.78, 4.97, 0], [0, 0, 5.13]]}, {"site": "O1", "mean": -2.14, "tensor": [[-1.85, -0.04, 0.11], [0.01, -2.4, -0.61], [0.19, -0.69, -2.17]]}, {"site": "O2", "mean": -2.21, "tensor": [[-2.42, 0.37, -0.59], [0.46, -2.06, 0.48], [-0.54, 0.56, -2.14]]}]}, "ground_state": {"method": "r²SCAN+U", "program": "dft", "energy_above_hull_meV_per_atom": 16, "magnetic_order": "antiferromagnetic"}, "run_times": {"this_property": ["HSE06 single point (20 atoms, 24 k-points, spin-polarised): 35 s on 16 vCPUs (AMD EPYC).", "HSE06 DFPT permittivity and Born charges with their ground state (20 atoms, 24 k-points, further k-points of its own for the field's response, spin-polarised): 4.0 min on 32 vCPUs (AMD EPYC).", "Together these used 2.3 vCPU-hours."]}}